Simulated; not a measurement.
{"formula": "Mg4Pd7Si6", "space_group": "Im-3m", "property": "optical response and colour of a metal", "method": {"name": "r²SCAN", "program": "dft", "known_error": "In our tests on 21 metals, its reflectance near 633 nm missed the measured one by 4 percentage points in the median, but by 19 to 28 in copper, TiN and AuAl₂, and in an earlier test by 38 in VN."}, "notes": ["The spectrum is that of independent particles, without local fields or spin–orbit coupling. The free electrons' damping isn't calculated, but taken as 0.1 eV. The transitions between bands are smeared by 0.1 eV, and their lifetimes, which would smooth peaks and dips, are left out.", "A reflectance is a flat surface's at normal incidence, and the colour is that of its mirror reflection in daylight. They and ε are means over polarisations. The film is free-standing and has that mean ε, and the sunlight is AM1.5G. The sphere is far smaller than the wavelength, and a value for a range is a mean over photon energy.", "The lowest plasmon is taken as the first energy at which ε₁ rises through zero with an ε₂ under 2, or under 5 if that zero is sharp. The strongest peak of energy loss can lie far higher. Over 8 eV ε₁ often grazes zero, so the plasmon can be many eV wide, and another zero could have counted. Its energy hasn't been tested against measurement."], "structure": {"cell": {"a": 8.049}, "sites": [["Mg", "8c", 0.25, 0.25, 0.25], ["Pd", "2a", 0, 0, 0], ["Pd", "12d", 0.25, 0, 0.5], ["Si", "12e", 0.3193, 0, 0]], "relaxed_in": "r²SCAN", "starting_structure": "a guess, made by putting other elements into another crystal's structure, and relaxing or resizing it with learned potentials"}, "values": {"unscreened_plasma_energy_of_free_electrons_eV": 2.53, "lowest_plasmon_eV": 17.94, "interband_onset_eV": null, "reflectance_percent": {"450 nm": 58, "550 nm": 66, "633 nm": 67, "650 nm": 66}, "permittivity_at_633_nm": {"ε1": -11, "ε2": 32}, "interband_ε2": {"0.5 eV": 36, "0.75 eV": 32, "1 eV": 46, "1.25 eV": 54, "1.5 eV": 44, "2 eV": 29, "3 eV": 12, "5 eV": 7.8}, "plasmonic_quality_−ε1/ε2_at_633_nm": 0.35, "colour_CIELAB": {"L*": 85, "a*": 0, "b*": 7, "C*": 7}, "sunlight_absorbed_by_an_opaque_piece_percent": 37, "daylight_through_a_10_nm_film_percent": 19, "absorption_of_a_small_sphere_in_water_um2_per_um3": {"400 to 700 nm": 15, "700 to 1350 nm": 3.0}, "mean_interband_ε2_from_800_to_2500_nm": 43}, "ground_state": {"method": "r²SCAN", "program": "dft", "energy_above_hull_meV_per_atom": 0, "magnetic_order": "none"}, "notes_on_the_results": {"notes": ["The mean ε₁ first rises through zero at 0.49 eV, but with an ε₂ of 42 that is too damped to count as a plasmon. The lowest zero that is sharp, or has little loss, is the plasmon at 17.94 eV.", "Up to 8 eV, the mean ε₂ of the transitions between bands has local peaks of 55 at 1.3 eV and 8.0 at 5.1 eV. It is already over 1 at 0.3 eV, the lowest energy that is looked at, so no onset is given. A clear window, in which it stays under 1 just above the plasmon, is looked for only where the plasmon lies under 5 eV.", "Between 0.5 and 5 eV, a small sphere of it in water absorbs with its most prominent peak at 3.56 eV, where its cross-section for each volume is 64 μm² per μm³ and ε is −2.8 + 5.9i. The sphere's plasmon needs ε₁ near −3.5 and a small ε₂."]}, "run_times": {"this_property": ["r²SCAN single point with independent-particle optics (17 atoms, 7×7×7 k-mesh, 210 bands, k·p interpolation between the k-points): 80 s on 4 vCPUs (AMD EPYC)."]}}